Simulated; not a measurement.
{"formula": "Ba3CrPu2O9", "space_group": "P-3m1", "property": "band gap", "method": {"name": "HSE06, without phonons or spin–orbit coupling", "program": "dft", "known_error": "We have no test on such magnets, and in our tests on four magnetic dioxides of actinides HSE06 missed the measured gap by 0.3 eV on average."}, "notes": ["The least direct gap is taken within one spin.", "Whether the gap is direct is judged in the zone of the magnetic cell, which is twice as large as the crystal's primitive cell and folds its bands.", "HSE06 can hold up moments and open a false gap in a compound that is really a metal, as many with one d electron or a mixed valence are.", "Spin–orbit coupling, which is left out, splits a partly filled f shell, and may change this gap markedly.", "The remaining notes are on the crystal's structure and ground state.", "A partly filled 5f shell has several states in r²SCAN, and a calculation can end in one that is up to 0.1 eV per atom above the lowest, with another gap and another ranking of the magnetic orders.", "r²SCAN puts the filled 5f levels of plutonium too high and the empty ones too low, so the real gap may be much wider than r²SCAN's, as it was by 1.5 to 2 eV in our tests of three dioxides.", "r²SCAN can choose the wrong magnetic order, or give one to a crystal that really has none."], "caution": "The crystal's structure or ground state is in some doubt; see the notes after the results.", "values": {"band_gap_eV": 1.73, "gap_type": "indirect", "least_direct_gap_eV": 1.8, "band_gap_with_spin_orbit_eV": null}, "structure": {"cell": {"a": 5.959, "c": 7.372}, "sites": [["Ba", "1a", 0, 0, 0], ["Ba", "2d", "1/3", "2/3", 0.3426], ["Cr", "1b", 0, 0, 0.5], ["Pu", "2d", "1/3", "2/3", 0.818], ["O", "3e", 0.5, 0, 0], ["O", "6i", 0.1599, 0.8401, 0.6575]], "relaxed_in": "r²SCAN", "starting_structure": "a calculated one from the Alexandria database"}, "ground_state": {"method": "r²SCAN", "program": "dft", "energy_above_hull_meV_per_atom": 27, "band_gap_eV": 0.28, "band_gap_with_spin_orbit_eV": 0.29, "magnetic_order": "ferrimagnetic"}, "notes_on_the_results": {"notes": ["Both edges belong to the majority spin.", "HSE06 with spin–orbit coupling isn't set up here for magnets. The change that the coupling makes in r²SCAN would leave a gap of 1.74 eV, but what it does to this partly filled shell there needn't hold in HSE06.", "The remaining notes are on the crystal's structure and ground state.", "The ground state's moments on plutonium are the spins alone, without the orbital moments that spin–orbit coupling brings. The real moments on plutonium, and their order, may be quite different, or they may vanish.", "A distortion to a lower symmetry shifts atoms by up to 0.07 Å, which is averaged out in the structure that is given."]}, "run_times": {"this_property": ["HSE06 single point with band energies, 2 runs (30 atoms, 18 k-points, bands at 9 k-points, spin-polarised): 18 to 36 min each on 16 vCPUs.", "PBEsol+U single point, 2 runs (30 atoms, 8 k-points, spin-polarised): 72 to 82 s each on 4 vCPUs (Intel Xeon).", "PBEsol+U search for the lowest filling of the orbitals (30 atoms, 8 k-points, spin-polarised, light settings): 8.3 min on 4 vCPUs (Intel Xeon).", "Together these used 15 vCPU-hours."]}}